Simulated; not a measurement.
{"formula": "Pd2PtAu", "space_group": "R3m", "property": "Mössbauer parameters", "of": {"nucleus": "197Au"}, "method": {"name": "r²SCAN", "program": "dft", "known_error": "Those of linear gold(I) were 11 to 38% too small, and those of square-planar gold(III) up to 1.9 mm/s off, most of all where the measured one is near zero. These runs use the DFT code's usual PAW data, as the ground state did."}, "notes": ["The hyperfine field rests on the calculated magnetic order, leaves out its orbital and dipolar parts, which can be as large, and isn't given as a value. It has hardly been tested at this nucleus, and may be several times off.", "Spin–orbit coupling is left out, which can move the gradients at and beside Pt and Au. In our tests it moved some heavy elements' by next to nothing, and Bi's in Bi₂Se₃ by over half.", "The gradients are those of the magnetic state, whose order, uneven filling of the orbitals or slight distortion can give a site a gradient or an asymmetry that the structure's symmetry forbids.", "The remaining notes are on the crystal's structure and ground state.", "The magnetic orders were compared without spin–orbit coupling, which is strong on Pt, and can change which is lowest."], "caution": "The crystal's structure or ground state is in some doubt; see the notes after the results.", "structure": {"cell": {"a": 2.79, "c": 27.888}, "sites": [["Pd", "3a", 0, 0, 0], ["Pd", "3a", 0, 0, 0.1642], ["Pt", "3a", 0, 0, 0.4151], ["Au", "3a", 0, 0, 0.5825]], "relaxed_in": "r²SCAN", "starting_structure": "a calculated one from the Alexandria database"}, "values": {"sites": {"Au": {"isomer_shift_mm_per_s": null, "quadrupole_splitting_mm_per_s": 0.24, "Vzz_1e21_V_per_m2": 2.22, "asymmetry": 0, "Vzz_axis": "along c", "contact_hyperfine_field_T": null}}}, "ground_state": {"method": "r²SCAN", "program": "dft", "energy_above_hull_meV_per_atom": 58, "magnetic_order": "ferromagnetic", "kind_of_order_is_decided_in_this_method": false}, "notes_on_the_results": {"notes": ["The parameters are for atoms at rest. Velocities are for the γ ray of 77.3 keV. The splitting has the sign of eQVzz, for the ground level's tabulated quadrupole moment Q of +547 mb (Stone, IAEA, INDC(NDS)-0833, 2021).", "At Au the isomer shift comes out as +0.02 mm/s.", "At Au the calculation gives a contact hyperfine field of −4.9 T, counted as positive along the crystal's net spin moment.", "By Löwdin's projections in the DFT code, Au's d orbitals hold 9.74 electrons, and dxy + dx²−y² − (dxz + dyz)/2 − dz² is −0.01, with z along the axis of Vzz. These counts move charge from anions to cations, so they compare only between sites with like neighbours, and to about 0.03 electron. A positive imbalance makes Vzz more positive, but uneven p orbitals, which aren't counted, often outweigh it.", "The isomer shift is against a source in Pt, from the density at the nucleus by a straight line that is fitted to the measured shifts of 12 sites. It misses those by nearly a fifth of their range, so the shift isn't given as a value.", "The remaining notes are on the crystal's structure and ground state.", "The magnetic order is undecided, since the lowest states are too close to rank with confidence. DFT often gives a metal weak moments that the real one lacks, so this one's may not be real.", "Spin–orbit coupling takes the ground state's largest spin moment from 0.33 to 0.18 μB."]}, "run_times": {"this_property": ["r²SCAN single point with electric field gradients (4 atoms, 16,000 k-points, spin-polarised): 3.8 min on 16 vCPUs (Intel Xeon).", "r²SCAN single point with electric field gradients on a coarser k-mesh as a check (4 atoms, 6,912 k-points, spin-polarised): 64 s on 16 vCPUs (Intel Xeon).", "r²SCAN single point (4 atoms, 3,456 k-points, spin-polarised): 65 s on 16 vCPUs (Intel Xeon).", "Together these used 95 vCPU-minutes."]}}